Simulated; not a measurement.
{"formula": "CaLaNi4", "space_group": "F-43m", "property": "optical response and colour of a metal", "method": {"name": "r²SCAN", "program": "dft", "known_error": "In our tests on 21 metals, its reflectance near 633 nm missed the measured one by 4 percentage points in the median, but by 19 to 28 in copper, TiN and AuAl₂, and in an earlier test by 38 in VN."}, "notes": ["The spectrum is that of independent particles, without local fields or spin–orbit coupling. The free electrons' damping isn't calculated, but taken as 0.1 eV. The transitions between bands are smeared by 0.1 eV, and their lifetimes, which would smooth peaks and dips, are left out.", "A reflectance is a flat surface's at normal incidence, and the colour is that of its mirror reflection in daylight. They and ε are means over polarisations. The film is free-standing and has that mean ε, and the sunlight is AM1.5G. The sphere is far smaller than the wavelength, and a value for a range is a mean over photon energy. The dip is the lowest clear local minimum from 390 to 750 nm, and its place is only rough.", "r²SCAN misplaces the f levels of La, so the transitions from or to them are unreliable.", "The lowest plasmon is taken as the first energy at which ε₁ rises through zero with an ε₂ under 2, or under 5 if that zero is sharp. The strongest peak of energy loss can lie far higher. Over 8 eV ε₁ often grazes zero, so the plasmon can be many eV wide, and another zero could have counted. Its energy hasn't been tested against measurement."], "structure": {"cell": {"a": 7.208}, "sites": [["Ca", "4a", 0, 0, 0], ["La", "4c", 0.25, 0.25, 0.25], ["Ni", "16e", 0.6256, 0.6256, 0.6256]], "relaxed_in": "r²SCAN", "starting_structure": "a calculated one from the Open Quantum Materials Database"}, "values": {"unscreened_plasma_energy_of_free_electrons_eV": 3.2, "lowest_plasmon_eV": 9.98, "interband_onset_eV": null, "reflectance_percent": {"450 nm": 53, "550 nm": 51, "633 nm": 56, "650 nm": 57}, "permittivity_at_633_nm": {"ε1": -3.1, "ε2": 18}, "dip_in_reflectance": {"wavelength_nm": 520, "reflectance_percent": 49}, "interband_ε2": {"0.5 eV": 36, "0.75 eV": 43, "1 eV": 68, "1.25 eV": 42, "1.5 eV": 29, "2 eV": 18, "3 eV": 14, "5 eV": 9.7}, "plasmonic_quality_−ε1/ε2_at_633_nm": 0.17, "colour_CIELAB": {"L*": 77, "a*": 4, "b*": 0, "C*": 4}, "sunlight_absorbed_by_an_opaque_piece_percent": 41, "daylight_through_a_10_nm_film_percent": 26, "absorption_of_a_small_sphere_in_water_um2_per_um3": {"400 to 700 nm": 16, "700 to 1350 nm": 4.3}, "mean_interband_ε2_from_800_to_2500_nm": 45}, "ground_state": {"method": "r²SCAN", "program": "dft", "energy_above_hull_meV_per_atom": 12, "magnetic_order": "none"}, "notes_on_the_results": {"notes": ["The mean ε₁ first rises through zero at 0.45 eV, but with an ε₂ of 47 that is too damped to count as a plasmon. The lowest zero that is sharp, or has little loss, is the plasmon at 9.98 eV.", "Up to 8 eV, the mean ε₂ of the transitions between bands has local peaks of 69 at 1.0 eV and 14 at 4.3 eV. It is already over 1 at 0.3 eV, the lowest energy that is looked at, so no onset is given. A clear window, in which it stays under 1 just above the plasmon, is looked for only where the plasmon lies under 5 eV.", "Between 0.5 and 5 eV, a small sphere of it in water absorbs with its most prominent peak at 3.92 eV, where its cross-section for each volume is 38 μm² per μm³ and ε is −1.1 + 10i. By 5 eV that cross-section has risen further, to 53. The sphere's plasmon needs ε₁ near −3.5 and a small ε₂."]}, "run_times": {"this_property": ["r²SCAN single point with independent-particle optics (6 atoms, 9×9×9 k-mesh, 113 bands, k·p interpolation between the k-points): 54 s on 4 vCPUs (AMD EPYC)."]}}